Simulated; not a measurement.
{"formula": "GdMg", "space_group": "P4/mmm", "property": "electric field gradients and quadrupole couplings", "method": {"name": "r²SCAN", "program": "dft", "known_error": "In our tests on 74 crystals, none a known magnet or with a U, 83 quadrupole couplings lay typically 10% from the measured ones, but small ones can be far off, and in four salts with nearly degenerate d orbitals Fe's Mössbauer splittings were mostly 1.6 to 3 times too large."}, "notes": ["The gradients are for atoms at rest. Vzz is the tensor's principal value of largest size. A coupling is the size of eQVzz/h, for the isotope's tabulated quadrupole moment Q (Stone, IAEA, INDC(NDS)-0833, 2021).", "Spin–orbit coupling is left out, which can move the gradients at and beside Gd. In our tests it moved some heavy elements' by next to nothing, and Bi's in Bi₂Se₃ by over half.", "The gradient at Gd is less sure than the known error says: in our tests on three metals, Gd's was 0.4 to 1.6 times the measured one.", "The gradients are those of the magnetic state, whose order, uneven filling of the orbitals or slight distortion can give a site a gradient or an asymmetry that the structure's symmetry forbids. Where it makes a site's atoms differ, the largest is given. An NQR line leaves out the hyperfine field of that order, which would split it.", "The remaining notes are on the crystal's structure and ground state.", "r²SCAN can choose the wrong magnetic order in a metal."], "caution": "Some of these results are doubtful; see the notes after them.", "values": {"sites": {"Gd": {"Vzz_1e21_V_per_m2": 2.35, "asymmetry": 0.0, "isotope": "155Gd", "quadrupole_coupling_size_MHz": 72.0, "highest_NQR_line_MHz": 36.0}, "Mg": {"Vzz_1e21_V_per_m2": -0.15, "asymmetry": 0.0, "Vzz_axis": "along c (towards a neighbouring Mg)", "isotope": "25Mg", "quadrupole_coupling_size_MHz": 0.741, "highest_NQR_line_MHz": 0.222}}}, "structure": {"cell": {"a": 3.95, "c": 3.622}, "sites": [["Gd", "1a", 0, 0, 0], ["Mg", "1d", 0.5, 0.5, 0.5]], "relaxed_in": "r²SCAN", "starting_structure": "a measured one from the Crystallography Open Database"}, "ground_state": {"method": "r²SCAN", "program": "dft", "energy_above_hull_meV_per_atom": 0, "magnetic_order": "antiferromagnetic"}, "notes_on_the_results": {"notes": ["At Gd, a coarser mesh of k-points may change the gradient by up to a quarter, or by 0.04 × 10²¹ V/m² where it is small.", "The remaining notes are on the crystal's structure and ground state.", "The crystal's relaxation began in space group Pm-3m with 2 atoms in the primitive cell, and didn't keep that symmetry.", "Learned potentials relaxed some other structures of this formula and put them higher, and DFT didn't calculate them, so one may still be lower.", "Against the structure on which the magnetic orders were first compared, the lowest one's relaxation strains the crystal by up to 5.7%."]}, "run_times": {"this_property": ["r²SCAN single point with electric field gradients, 2 runs (4 atoms, spin-polarised): 65 s (3,630 k-points) and 75 s (8,624 k-points) on 16 vCPUs."]}}